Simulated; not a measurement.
{"formula": "Hg2GeO4", "space_group": "Fddd", "property": "dielectric response", "method": {"name": "r²SCAN perturbation theory, at 0 K", "program": "dft", "known_error": "In our tests against measurements, in r²SCAN, electronic permittivities of main-group and closed-shell compounds were typically 4% too high (65 crystals), and static ones under 20 were 4% off (85, mostly measured at room temperature)."}, "notes": ["The indices and the reflectance, at normal incidence, hold well below the gap and above the vibrations, and the polarisability is by Clausius and Mossotti's relation. A single permittivity is a mean over directions, and the single index and the reflectance follow from the mean electronic permittivity. The principal indices are listed lowest first, and the birefringence is their spread.", "Tensors have x along a and y in the plane of a and b, and a Born tensor is that of the atom at its site's listed position, with a row for each direction of the field.", "The listed frequencies are harmonic, at Γ and transverse, with each degenerate set given once. Stability away from Γ wasn't calculated.", "The values leave out spin–orbit coupling.", "The remaining notes are on the crystal's structure and ground state.", "The gap in r²SCAN is typically 20 to 30% too narrow, by our tests."], "caution": "Some of these results are doubtful; see the notes after them.", "structure": {"origin_choice": 2, "cell": {"a": 6.686, "b": 10.81, "c": 11.49}, "sites": [["Hg", "16f", 0.125, 0.4481, 0.125], ["Ge", "8a", 0.125, 0.125, 0.125], ["O", "32h", 0.0191, 0.272, 0.4589]], "relaxed_in": "r²SCAN", "starting_structure": "a measured one from the Crystallography Open Database"}, "values": {"static_permittivity": 10.6, "electronic_permittivity": 4.6, "ionic_permittivity": 6.03, "refractive_index": 2.14, "principal_refractive_indices": [2.041, 2.091, 2.294], "birefringence": 0.253, "reflectance_below_the_gap": 0.132, "electronic_polarisability_Å3_per_formula_unit": 13.5, "static_permittivity_tensor": [[13.9, 0, 0], [0, 9.5, 0], [0, 0, 8.51]], "electronic_permittivity_tensor": [[4.37, 0, 0], [0, 4.17, 0], [0, 0, 5.26]], "born_charges_e": [{"site": "Hg", "mean": 2.25, "tensor": [[2.11, 0, -0.34], [0, 1.71, 0], [-0.21, 0, 2.92]]}, {"site": "Ge", "mean": 3.46, "tensor": [[3.44, 0, 0], [0, 3.18, 0], [0, 0, 3.78]]}, {"site": "O", "mean": -1.99, "tensor": [[-1.91, 0.38, -0.63], [0.25, -1.65, -0.09], [-0.63, 0.3, -2.41]]}], "infrared_active_frequencies_cm-1": [52, 63, 115, 140, 163, 185, 243, 269, 405, 422, 436, 706, 714, 744], "permittivity_that_each_adds": [0.81, 0.0, 1.25, 1.44, 0.23, 0.0, 0.65, 0.09, 0.03, 0.45, 0.32, 0.44, 0.25, 0.07], "other_optical_frequencies_cm-1": [49, 57, 60, 63, 67, 84, 90, 133, 137, 153, 154, 210, 256, 294, 300, 357, 423, 445, 453, 455, 719, 724, 778, 780, 782], "highest_polar_longitudinal_frequency_cm-1": 797}, "ground_state": {"method": "r²SCAN", "program": "dft", "energy_above_hull_meV_per_atom": 2, "magnetic_order": "none"}, "notes_on_the_results": {"notes": ["The k-mesh may be coarse for the vibrations. It wasn't refined further, since a small error in their forces would change the static permittivity by under 4%.", "Light that passes straight through the layers has indices of 2.091 and 2.294, which differ by 0.203.", "For a field straight across the layers the static permittivity is 9.50. Of the 6.03 that the ions add to the mean permittivity, 1.44 comes from the vibration at 140 cm⁻¹ (kinetic energy 51% O, 26% Hg and 23% Ge), 1.25 from that at 115 cm⁻¹ (41% O, 35% Ge and 24% Hg) and 0.81 from that at 52 cm⁻¹ (83% Hg and 11% O). The polar vibrations' mean frequency, weighted by what each adds and taken over inverse squares, is 111 cm⁻¹.", "The lowest optical vibration's kinetic energy is 77% Hg and 13% Ge, and the highest one's 100% O.", "The structure's symmetry forbids piezoelectricity."]}, "run_times": {"this_property": ["r²SCAN DFPT Γ-point phonons, permittivity and Born charges with their ground state (14 atoms, 72 k-points, further k-points of its own for the field's response): 67 s on 16 vCPUs (AMD EPYC)."]}}